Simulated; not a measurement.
{"formula": "Sc8Ru2Zn", "space_group": "Imm2", "property": "magnetic ground state among collinear orders", "method": {"name": "r²SCAN", "program": "dft", "known_error": "On metals with no moment on V to Ni or in an f shell in our tests, it told rightly whether a magnet has a net moment or is an antiferromagnet in 4 of 7, gave moments to 7 of 18 that have no magnetic order, and made weak magnets' moments several times too large. Its competing phases and elements may have used any of our builds. Put on one zero, their energies agreed within 0.13 meV per atom in nine of ten, but about one magnetic run in fifty ended in another state."}, "structure": {"cell": {"a": 4.845, "b": 14.58, "c": 6.39}, "sites": [["Sc", "2a", 0, 0, 0], ["Sc", "2b", 0, 0.5, 0.2153], ["Sc", "4d", 0, 0.162, 0.6234], ["Sc", "4d", 0, 0.2095, 0.0902], ["Sc", "4d", 0, 0.3879, 0.7694], ["Ru", "4d", 0, 0.3289, 0.394], ["Zn", "2a", 0, 0, 0.4169]], "relaxed_in": "r²SCAN", "starting_structure": "a calculated one from the Alexandria database"}, "values": {"magnetic_order": "none", "kind_of_order_is_decided_in_this_method": true, "net_moment_μB_per_formula_unit": 0.0}, "ground_state": {"method": "r²SCAN", "program": "dft", "energy_above_hull_meV_per_atom": 22}, "notes_on_the_results": {"notes": ["No lower state came from starting with parallel or opposed spins."]}}